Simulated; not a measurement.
{"formula": "Tl2FePd3S6", "space_group": "P-3m1", "property": "altermagnetism and spin splitting", "method": {"name": "r²SCAN", "program": "dft", "known_error": "Its classing of a given order agreed with a second analysis for all 137 antiferromagnets in our tests, so it is as sure as the calculated order and structure."}, "notes": ["These values belong to the calculated collinear order, which may well not be the real one, and another order would have others.", "The values leave out spin–orbit coupling.", "The remaining notes are on the crystal's structure and ground state.", "r²SCAN's large moments can open a gap in a chalcogenide or pnictide of Fe, Co or Ni that is really a metal, as FeSe is, though a real gap may also be over twice as wide.", "r²SCAN can choose the wrong magnetic order, or give one to a crystal that really has none."], "caution": "The crystal's structure or ground state is in some doubt; see the notes after the results.", "structure": {"cell": {"a": 6.896, "c": 6.176}, "sites": [["Tl", "2d", "1/3", "2/3", 0.3868], ["Fe", "1a", 0, 0, 0], ["Pd", "3e", 0.5, 0, 0], ["S", "6i", 0.1643, 0.8357, 0.7999]], "relaxed_in": "r²SCAN", "starting_structure": "a calculated one, made by putting other elements into a structure from the Materials Project or the Crystallography Open Database and relaxing it with the learned potential PET-OMat"}, "values": {"is_altermagnet": false, "largest_spin_moment_within_a_sphere_μB": 2.08}, "ground_state": {"method": "r²SCAN", "program": "dft", "energy_above_hull_meV_per_atom": 32, "magnetic_order": "antiferromagnetic"}, "notes_on_the_results": {"notes": ["In the calculated order, spins are opposed in all of the Fe–Fe pairs at 6.18 Å and in 2/3 at 6.90 Å. The real crystal's pattern can be another.", "It isn't an altermagnet, since a translation takes one spin's atoms to the other's, which makes the two spins' bands the same at every k-point. None of the orders that were searched is one.", "The remaining notes are on the crystal's structure and ground state.", "In its magnetic order, a distortion strains the crystal by up to 0.6%, which is averaged out in the structure that is given."]}}